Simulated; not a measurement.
{"title": "On β-ZrF₄(100) with one added ZrF₄ unit, TiCl₄ hands one Cl to one Zr atom that has 2 already, and leaves with one of the surface's halogen atoms", "sort": "barrier of a ligand exchange", "process": "A model of a step in thermal atomic layer etching. Materials and reagents are varied systematically, so this pair needn't be a known or workable etch.", "equation": "F* + TiCl₄ → Cl* + TiFCl₃", "notation": "A star marks what is bound to the surface. Each gas is the one written molecule, though some would condense or form dimers, as those of Al and Ga do strongly.", "surface": "β-ZrF₄(100) with one added ZrF₄ unit. The reacting atom is the added Zr. Before any exchange it has 6 F as neighbours, of which 2 F are terminal. Only paths that hand the ligand to that atom were searched. It already carries 2 Cl in place of as many of the surface's F, in the lowest form that a search with the potential and DFT's relaxations found.", "series": [{"series": "On fluorides and fluorinated surfaces, TiCl₄ hands one Cl to a metal atom that has 2 already, and leaves with one of the surface's halogen atoms", "what_changes": "the surface", "here": "β-ZrF₄(100) with one added ZrF₄ unit"}, {"series": "On β-ZrF₄(100) with one added ZrF₄ unit, a reagent hands one Cl to one Zr atom that has 2 already, and leaves with one of the surface's halogen atoms", "what_changes": "the reagent", "here": "TiCl₄"}, {"series": "On β-ZrF₄(100) with one added ZrF₄ unit, TiCl₄ hands one Cl after another to one Zr atom", "what_changes": "the number that the atom has already", "here": 2}], "method": {"slab": "The slab was cut from the crystal, at r²SCAN+rVV10's lattice, as a stoichiometric and nonpolar one whose ending the learned potential PET-MAD chose. Both its sides were relaxed in r²SCAN+rVV10 before its lowest atoms were held. One formula unit was then put on top, in the lowest place that the potential found, as a model of a rough surface. A search with that potential then led to a lower form of its top, which DFT confirmed and relaxed. For this record DFT relaxed all but the 54 held atoms of the slab's 165 (Zr₃₃Cl₂F₁₃₀), in a periodic cell of 12.59 by 12.59 Å at 75° (1.54 nm²) that is 30 Å high.", "dft": "Plane-wave PAW DFT, with a cutoff of 570 eV (around which the plane waves fade out), the Γ point alone, Gaussian smearing of 0.02 eV and a dipole correction. Each gas is one molecule in a box, at the same cutoff. Structures were converged on r²SCAN+rVV10's own forces, to 0.03 eV/Å unless a doubt says otherwise, by our optimiser, in which a learned potential only chooses the next point. Each energy is then a single point with a search for lower electronic states, magnetic ones included. The values in HSE06-D3(BJ), rev-vdW-DF2, RPBE and ωB97M-V are such single points on r²SCAN+rVV10's structures, and not those methods' own minima or saddles. RPBE has no dispersion term, so can put a state that dispersion binds, as it does a large adsorbed molecule, far too high.", "search": "Paths were searched with the potential PET-MAD (PET-MAD-S 1.6, learned from r²SCAN without spin), with D3(BJ) added. From 64 choices of reacting atoms it relaxed 253 poses with the bonds half made, tried to climb from 46 of them to saddles, and drove the bonds from 20 other starts, and found 29 paths, repeats included. The choices were of these sorts: Ti goes to a bridging F of the same Zr atom; Ti goes to a terminal F that isn't bonded to that Zr atom; Ti goes to a bridging F that isn't bonded to that Zr atom. 2 of the lowest paths were then tried in DFT. The record gives one that runs downhill from the gas if there is one, and otherwise the lowest, preferring those without side reactions. A lower path, or another reaction altogether, may exist. Any barrier between the gas and the path's start wasn't searched for in DFT. Where a path's products lie above its saddle, it was ranked mostly by their energy in the potential.", "zero_point_terms": "They are harmonic, from the vibrations of 14 atoms at and around the reacting bonds, with all the others held.", "warnings": "The optimiser's points go through the program's interface for dynamics, which can warn of a trajectory's energy whenever the search jumps to an unrelated structure. A real change of electronic state at a given structure shows against its single point, and is then listed as a doubt."}, "known_errors": ["This sort missed our check against the temperatures at which chlorosilanes begin to exchange Cl for F on fluoride powders, which tests only an order. Over 14 cases, the path's highest point over the free reagent in r²SCAN+rVV10 put 16 of 22 like pairs (73%) in the measured order, where the mark was 75% and chance gives 50%. No other reagent or sort of surface was tested. Si(CH₃)₄, which doesn't react, lay above SiCl₄ on 5 of the 5 fluorides that have both values, where the mark was 5 of 6. No single step's measured barrier was found.", "A search with twice the effort and another seed led DFT to a highest saddle or a product over 0.1 eV lower in 8 of 28 repeated cases (by up to 1.19 eV), and to another sort of outcome in 3. On bare oxides alone, it found a lower one in 4 of 7. A finer k-mesh changed 14 cases' energies by 0.003 eV on average (0.4% of their mean size), and by at most 0.01.", "Molecules and crystals passed our check of the changes between like cases, against measured or tabulated enthalpies, which include the vibrations that these energies lack. r²SCAN+rVV10's mean errors, with their shares of the enthalpies' mean size, were 0.17 eV (5%) for 19 sublimations of halides, 0.10 eV (9%) for 13 gaseous dimers and adducts, 0.31 eV (33%) for 9 gas reactions that each exchange two to four F for Cl (half of it from InF₃ alone) and 0.33 eV (35%) for 4 reactions that form gaseous acetylacetonates. In the first two groups its values mostly lie above the enthalpies. On r²SCAN+rVV10's structures the four shares were 4, 8, 50 and 52% in HSE06-D3(BJ); 11, 10, 39 and 46% in rev-vdW-DF2; 43, 42, 41 and 53% in RPBE; 4, 5, 35 and 24% in ωB97M-V.", "Energies are electronic ones, extrapolated to no smearing, with no zero-point, thermal or entropy terms and no spin–orbit coupling. They hold for this slab and coverage, and the slab's size wasn't varied for this case.", "No deeper bound state was searched for in this case."], "doubts": ["Some of these results are doubtful; see the notes after them."], "reacting_bonds": {"site_and_mechanism": "Ti goes to a terminal F that isn't bonded to that Zr atom", "bonds_to_form": ["Cl169–Zr161", "Ti166–F142"], "bonds_to_break": ["Ti166–Cl169"]}, "outcome": "No saddle was found on this path. The path rose to a shallow minimum 0.34 eV above its start. So as far as it was followed, the step needs only the rise to the products apart. The rest of the way to the gas wasn't calculated.", "values": [{"quantity": "rise with no saddle, with further reactions", "definition": "The energy of the products apart less that of the adsorbed complex. r²SCAN+rVV10 found no saddle on the way. The other methods didn't test for one. It isn't that of the equation as written, since other bonds have changed too (in the surface after the step, Zr161–Cl164 parted).", "eV": {"r²SCAN+rVV10": 1.06, "HSE06-D3(BJ)": 0.97, "rev-vdW-DF2": 0.68, "RPBE": -0.8, "ωB97M-V": 1.07}, "agreement": "The slab's 4 methods with dispersion span 0.39 eV, or 37% of r²SCAN+rVV10's value. RPBE, without dispersion, has the opposite sign to r²SCAN+rVV10.", "zero_point_term_to_add_eV": {"r²SCAN+rVV10": -0.02}}, {"quantity": "largest rise, with further reactions", "definition": "Each method's own largest rise from one state to a later one, between the reactants and the products, among the states that it calculated. In r²SCAN+rVV10 it's from the adsorbed complex to the products apart. It isn't that of the equation as written, since other bonds have changed too (in the surface after the step, Zr161–Cl164 parted).", "eV": {"r²SCAN+rVV10": 1.06, "HSE06-D3(BJ)": 0.97, "rev-vdW-DF2": 0.68, "RPBE": 1.05, "ωB97M-V": 1.07}, "agreement": "The slab's 4 methods with dispersion span 0.39 eV, or 37% of r²SCAN+rVV10's value.", "zero_point_term_to_add_eV": {"r²SCAN+rVV10": -0.02}}, {"quantity": "adsorption energy", "definition": "The energy of the adsorbed complex less that of the reactants apart. It's negative where the gas binds. That state is a chemically bound adduct, with Ti166–F149 formed. Only places near the reacting sites were searched.", "eV": {"r²SCAN+rVV10": -0.93, "HSE06-D3(BJ)": -0.86, "rev-vdW-DF2": -0.53, "RPBE": 1.05, "ωB97M-V": -0.96}, "agreement": "The slab's 4 methods with dispersion agree on the sign, and span 0.43 eV, or 46% of r²SCAN+rVV10's value. RPBE, without dispersion, has the opposite sign to r²SCAN+rVV10.", "zero_point_term_to_add_eV": {"r²SCAN+rVV10": 0.03}}, {"quantity": "reaction energy, with further reactions", "definition": "The energy of the products apart less that of the reactants apart. It's negative where the step releases energy. The surface after was relaxed from this path's end, and may not be in its lowest form. It isn't that of the equation as written, since other bonds have changed too (in the surface after the step, Zr161–Cl164 parted).", "eV": {"r²SCAN+rVV10": 0.13, "HSE06-D3(BJ)": 0.11, "rev-vdW-DF2": 0.15, "RPBE": 0.25, "ωB97M-V": 0.11}, "agreement": "The slab's 4 methods with dispersion agree on the sign, and span 0.04 eV, or 31% of r²SCAN+rVV10's value. RPBE, without dispersion, has the same sign as r²SCAN+rVV10.", "zero_point_term_to_add_eV": {"r²SCAN+rVV10": 0.0}}, {"quantity": "reaction energy before anything leaves", "definition": "The energy of the path's end less that of the reactants apart.", "eV": {"r²SCAN+rVV10": -0.33, "HSE06-D3(BJ)": -0.36, "rev-vdW-DF2": -0.09, "RPBE": 0.93, "ωB97M-V": -0.31}, "agreement": "The slab's 4 methods with dispersion agree on the sign, and span 0.27 eV, or 82% of r²SCAN+rVV10's value. RPBE, without dispersion, has the opposite sign to r²SCAN+rVV10.", "zero_point_term_to_add_eV": {"r²SCAN+rVV10": 0.03}}, {"quantity": "desorption energy of what leaves, with further reactions", "definition": "The energy of the products apart less that of the path's end. It includes the surface's relaxation afterwards, and no barrier to it was searched for. It isn't that of the equation as written, since other bonds have changed too (in the surface after the step, Zr161–Cl164 parted).", "eV": {"r²SCAN+rVV10": 0.46, "HSE06-D3(BJ)": 0.47, "rev-vdW-DF2": 0.24, "RPBE": -0.68, "ωB97M-V": 0.42}, "agreement": "The slab's 4 methods with dispersion agree on the sign, and span 0.23 eV, or 50% of r²SCAN+rVV10's value. RPBE, without dispersion, has the opposite sign to r²SCAN+rVV10.", "zero_point_term_to_add_eV": {"r²SCAN+rVV10": -0.03}}, {"quantity": "reaction energy once the surface has settled", "definition": "The same equation's energy, with the surface after in the lowest form that a separate search found for the ligand on that atom. It was relaxed by DFT, at a cutoff of 570 eV throughout, and no path to it was calculated. This record's doubts don't cover that form.", "eV": {"r²SCAN+rVV10": 0.07, "rev-vdW-DF2": 0.04, "RPBE": 0.06, "HSE06-D3(BJ)": 0.0, "ωB97M-V": 0.05}, "agreement": "The slab's 4 methods with dispersion span 0.07 eV. RPBE, without dispersion, has the same sign as r²SCAN+rVV10."}], "notes": ["DFT also converged a saddle of a proposed path, at -0.33 eV from the reactants apart, which isn't on the path that is given."], "states": {"about": "All of these are r²SCAN+rVV10's, unless a key names another method. An atom's number is its place in the cell, and a bonded neighbour is any atom within about 1.3 times the sum of the covalent radii, which at a saddle can be a mere contact. Energies count from the surface before the step, with any arriving gas far away. A slab's gap and edges are those of the whole thin slab at its k-points, surface states and underside included, so they aren't the material's own. Where a molecule has no bound empty level, its LUMO is a state of its box. The dipole is the whole cell's, and is positive where its positive end is on top.", "in_order": [{"state": "the surface before the step", "is": "a minimum", "bonded_neighbours_Å": {"F142": "Zr21 1.88", "Zr161": "F163 2.08, F146 2.08, F141 2.15, F162 2.16, Cl165 2.33, Cl164 2.34"}, "bader_charges_e": {"F142": -0.65, "Zr161": 2.67}, "gap_eV": {"r²SCAN+rVV10": 3.13, "HSE06-D3(BJ)": 4.11}, "band_edges_from_the_vacuum_eV": {"r²SCAN+rVV10": {"highest_filled": -8.46, "lowest_empty": -5.33}, "HSE06-D3(BJ)": {"highest_filled": -9.09, "lowest_empty": -4.98}}, "dipole_e_Å": -0.05}, {"state": "the arriving gas", "is": "a molecule of TiCl₄", "lengths_Å": {"Ti166–Cl169": 2.17}, "bonded_neighbours_Å": {"Ti166": "Cl167 2.17, Cl170 2.17, Cl169 2.17, Cl168 2.17", "Cl169": "Ti166 2.17"}, "bader_charges_e": {"Ti166": 2.03, "Cl169": -0.51}, "homo_lumo_gap_eV": {"r²SCAN+rVV10": 4.07, "HSE06-D3(BJ)": 5.11}}, {"state": "the adsorbed complex", "is": "a minimum off the path, the lowest that was found with the gas whole, which may lie at another site", "energy_eV": -0.93, "lengths_Å": {"Ti166–Cl169": 2.16, "Ti166–F149": 2.02, "Ti166–F143": 2.26}, "bonded_neighbours_Å": {"F143": "Zr25 1.96, Ti166 2.26", "F149": "Ti166 2.02, Zr26 2.05", "Ti166": "F149 2.02, F143 2.26, Cl169 2.16, Cl168 2.18, Cl167 2.34, Cl170 2.36", "Cl169": "Ti166 2.16"}, "bader_charges_e": {"F143": -0.73, "F149": -0.74, "Ti166": 2.15, "Cl169": -0.43, "sum over the atoms from the gas": 0.07}, "gap_eV": {"r²SCAN+rVV10": 2.87, "HSE06-D3(BJ)": 3.89}, "dipole_e_Å": -0.09, "other_bonds_since_the_reactants": "Zr21–Cl170, F143–Ti166, F149–Ti166 and Zr161–Cl167 formed"}, {"state": "the path's start", "is": "a minimum", "energy_eV": -0.67, "lengths_Å": {"Cl169–Zr161": 2.55, "Ti166–F142": 2.23, "Ti166–Cl169": 2.51}, "other_bonds_since_the_reactants": "Cl164–Ti166 formed"}, {"state": "the path's end", "is": "a minimum", "energy_eV": -0.33, "lengths_Å": {"Cl169–Zr161": 2.37, "Ti166–F142": 2.14, "Ti166–Cl169": 3.77}, "bonded_neighbours_Å": {"F142": "Zr21 2.00, Ti166 2.14", "Zr161": "F146 2.07, F141 2.16, F163 2.21, F162 2.32, Cl165 2.34, Cl169 2.37, Cl164 2.70", "Ti166": "F142 2.14, Cl167 2.17, Cl168 2.17, Cl170 2.21, Cl164 2.36", "Cl169": "Zr161 2.37"}, "bader_charges_e": {"F142": -0.74, "Zr161": 2.63, "Ti166": 2.09, "Cl169": -0.59}, "gap_eV": {"r²SCAN+rVV10": 2.78, "HSE06-D3(BJ)": 3.85}, "dipole_e_Å": 0.04, "other_bonds_since_the_reactants": "Cl164–Ti166 formed"}, {"state": "the surface after the step", "is": "a minimum", "lengths_Å": {"Cl169–Zr161": 2.33}, "bonded_neighbours_Å": {"Zr161": "F146 2.08, F163 2.08, F141 2.16, F162 2.16, Cl169 2.33, Cl165 2.35", "Cl169": "Zr161 2.33"}, "bader_charges_e": {"Zr161": 2.67, "Cl169": -0.56}, "gap_eV": {"r²SCAN+rVV10": 3.13, "HSE06-D3(BJ)": 4.11}, "band_edges_from_the_vacuum_eV": {"r²SCAN+rVV10": {"highest_filled": -8.44, "lowest_empty": -5.31}, "HSE06-D3(BJ)": {"highest_filled": -9.06, "lowest_empty": -4.95}}, "dipole_e_Å": -0.03, "other_bonds_since_the_reactants": "Zr21–Cl164 formed, and Zr161–Cl164 parted"}, {"state": "the leaving gas", "is": "a molecule of TiCl₃F", "lengths_Å": {"Ti166–F142": 1.74}, "bonded_neighbours_Å": {"F142": "Ti166 1.74", "Ti166": "F142 1.74, Cl167 2.18, Cl168 2.18, Cl170 2.18"}, "bader_charges_e": {"F142": -0.59, "Ti166": 2.13}, "homo_lumo_gap_eV": {"r²SCAN+rVV10": 4.17, "HSE06-D3(BJ)": 5.21}}]}, "structures": {"about": "Positions in Å of the reacting groups and the atoms that hold them, with the vacuum along +z. The minima and saddles are r²SCAN+rVV10's. The slab is periodic in its plane, so two bonded atoms may be printed a cell apart.", "the path's start": "Zr21 6.15 9.68 17.81; F141 8.15 9.44 18.33; F142 6.03 9.81 19.76; F146 10.65 7.80 18.44; Zr161 9.51 8.79 19.86; F162 10.69 10.40 18.80; F163 8.44 7.03 19.20; Cl164 8.71 11.02 20.77; Cl165 11.21 8.45 21.40; Ti166 6.52 10.35 21.87; Cl167 4.72 9.21 22.37; Cl168 7.29 10.79 23.85; Cl169 7.76 8.18 21.61; Cl170 5.65 12.30 21.30", "the path's end": "Zr21 6.17 9.68 17.82; F141 8.16 9.47 18.42; F142 6.08 10.01 19.79; F146 10.72 7.74 18.55; Zr161 9.55 8.77 19.91; F162 10.63 10.48 18.78; F163 8.43 7.04 19.10; Cl164 8.60 11.12 20.84; Cl165 11.46 8.98 21.25; Ti166 6.35 11.20 21.55; Cl167 5.17 9.67 22.54; Cl168 6.92 12.38 23.29; Cl169 8.28 7.96 21.74; Cl170 5.00 12.67 20.61"}, "notes_on_the_results": {"doubts": ["By the surface after the step, Zr21–Cl164 formed, and Zr161–Cl164 parted too. The equation doesn't show that, and the energies include it."]}, "run_times": ["search for low forms with the learned potential PET-MAD and D3(BJ), 3 runs (165 atoms): 2,337 to 3,860 s each on 16 vCPUs (AMD EPYC).", "r²SCAN+rVV10 relaxation, with the learned potential PET-MAD choosing the steps, 14 runs (165 to 170 atoms): 64 to 445 s each on 16 vCPUs (AMD EPYC, AMD EPYC 9755, Intel Xeon, Intel Xeon 6975P-C).", "r²SCAN+rVV10 single point, with a search for lower electronic states, 16 runs (165 to 170 atoms): 125 to 311 s each on 16 vCPUs (AMD EPYC, AMD EPYC 9755, Intel Xeon, Intel Xeon 6975P-C).", "search for a molecule's low forms with the learned potential OrbMol-v2, 2 runs (5 atoms): 14 to 16 s each on 8 vCPUs (AMD EPYC).", "search for the step's paths with the learned potential PET-MAD and D3(BJ) (170 atoms): 11,004 s on 16 vCPUs (Intel Xeon).", "r²SCAN+rVV10 relaxation of a molecule in the DFT code, with the learned potential PET-MAD choosing the steps, 3 runs (5 atoms): 20 to 22 s each on 8 vCPUs (AMD EPYC).", "r²SCAN+rVV10 single point of a molecule in the DFT code, with a search for lower electronic states, 5 runs (5 atoms): 30 to 44 s each on 8 vCPUs (AMD EPYC).", "r²SCAN+rVV10 search for saddles and their ends in the DFT code, with the learned potential PET-MAD choosing the steps (170 atoms): 1,363 s on 16 vCPUs (AMD EPYC).", "rev-vdW-DF2 single point of a molecule in the DFT code, with a search for lower electronic states, 4 runs (5 atoms): 15 to 27 s each on 8 vCPUs (AMD EPYC).", "RPBE single point of a molecule in the DFT code, with a search for lower electronic states, 4 runs (5 atoms): 8 to 14 s each on 8 vCPUs (AMD EPYC).", "HSE06-D3(BJ) single point of a molecule in the DFT code, with a search for lower electronic states, 2 runs (5 atoms): 21 to 23 s each on 8 vCPUs (AMD EPYC).", "ωB97M-V single point of a molecule in the DFT code, with a search for lower electronic states, 2 runs (5 atoms): 53 to 58 s each on 8 vCPUs (AMD EPYC).", "rev-vdW-DF2 single point, with a search for lower electronic states, 4 runs (165 atoms): 106 to 193 s each on 16 vCPUs (AMD EPYC, Intel Xeon).", "RPBE single point, with a search for lower electronic states, 4 runs (165 atoms): 87 to 99 s each on 16 vCPUs (AMD EPYC, Intel Xeon 6975P-C).", "HSE06-D3(BJ) single point, with a search for lower electronic states (165 atoms): 22 s on one H100.", "ωB97M-V single point, with a search for lower electronic states (165 atoms): 66 s on one H100.", "rev-vdW-DF2 single points on 3 structures in the DFT code, with a search for lower electronic states (170 atoms): 345 s on 16 vCPUs (Intel Xeon 6975P-C).", "RPBE single points on 3 structures in the DFT code, with a search for lower electronic states (170 atoms): 263 s on 16 vCPUs (Intel Xeon).", "HSE06-D3(BJ) single points on 3 structures in the DFT code, with a search for lower electronic states (170 atoms): 73 s on one H100.", "ωB97M-V single points on 3 structures in the DFT code, with a search for lower electronic states (170 atoms): 221 s on one H100.", "r²SCAN+rVV10 force constants by finite differences in the DFT code, 4 runs (165 to 170 atoms): 788 to 1,114 s each on 16 vCPUs (AMD EPYC).", "r²SCAN+rVV10 force constants by finite differences in the DFT code, 2 runs (5 atoms): 84 to 97 s each on 8 vCPUs (AMD EPYC).", "HSE06-D3(BJ) single point, with a search for lower electronic states, 3 runs (165 atoms): 21 to 30 s each on one H200.", "ωB97M-V single point, with a search for lower electronic states, 3 runs (165 atoms): 69 to 74 s each on one H200.", "r²SCAN+rVV10 relaxation of a molecule in the DFT code, with the learned potential OrbMol-v2 choosing the steps, 2 runs (5 atoms): 15 to 17 s each on 16 vCPUs (AMD EPYC).", "HSE06-D3(BJ) single point of a molecule in the DFT code, with a search for lower electronic states (5 atoms): 10 s on one H100.", "ωB97M-V single point of a molecule in the DFT code, with a search for lower electronic states, 2 runs (5 atoms): 13 to 16 s each on one H200.", "HSE06-D3(BJ) single point of a molecule in the DFT code, with a search for lower electronic states (5 atoms): 14 s on one H200."]}